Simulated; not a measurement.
{"formula": "Ti2AlN", "space_group": "P6_3/mmc", "property": "Raman spectrum", "method": {"name": "harmonic modes at Γ, from force constants by perturbation theory in r²SCAN", "program": "The DFT code, with our own scripts for the modes and their symmetries", "known_error": "In our tests on 8 metals, half of 23 measured Raman lines were met within 2.1%, but three were 13 to 15% off."}, "notes": ["The lines' areas aren't calculated.", "The k-points can move a metal's low modes far: in our tests a denser mesh raised one by half in one metal, and made a large imaginary one real in another."], "caution": "Some of these results are doubtful; see the notes after them.", "structure": {"cell": {"a": 2.977, "c": 13.607}, "sites": [["Ti", "4f", "1/3", "2/3", 0.5857], ["Al", "2c", "1/3", "2/3", 0.25], ["N", "2a", 0, 0, 0]], "relaxed_in": "r²SCAN", "starting_structure": "a calculated one from the Materials Project"}, "values": {"lines_allowed_by_symmetry": 4, "strongest_line_cm-1": null, "strongest_line_percent_of_area": null, "strongest_line_efficiency_1e-9_per_cm_per_sr": null, "total_efficiency_1e-9_per_cm_per_sr": null, "lines": [{"frequency_cm-1": 153, "symmetry": "E2g", "kinetic_energy_and_motion": "Al 79%, Ti 21%"}, {"frequency_cm-1": 230, "symmetry": "E1g", "kinetic_energy_and_motion": "Ti 100%"}, {"frequency_cm-1": 234, "symmetry": "E2g", "kinetic_energy_and_motion": "Ti 79%, Al 21%"}, {"frequency_cm-1": 365, "symmetry": "A1g", "kinetic_energy_and_motion": "Ti 100%"}], "optical_modes_by_where_symmetry_allows_them": {"Raman": "A1g + E1g + 2E2g", "infrared": "2A2u + 2E1u", "neither Raman nor infrared": "2B1g + 2B2u + 2E2u"}}, "ground_state": {"method": "r²SCAN", "program": "dft", "energy_above_hull_meV_per_atom": 0, "magnetic_order": "none"}, "notes_on_the_results": {"notes": ["In r²SCAN the crystal has no gap, so any laser would be in resonance.", "A separate calculation of its harmonic spectrum, by frozen waves, found no imaginary mode at its own wavevectors."]}, "run_times": {"this_property": ["r²SCAN DFPT Γ-point phonons with their ground state (8 atoms, 1,156 k-points): 4.0 min on 16 vCPUs (AMD EPYC)."]}}